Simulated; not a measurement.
{"formula": "YMnO3", "space_group": "P6_3cm", "property": "relaxed structure and ground state", "method": {"name": "r²SCAN0", "program": "dft", "in_general": "The crystal is relaxed with density functional theory in a plane-wave PAW code, using r²SCAN0, a hybrid of r²SCAN with a quarter of exact exchange, with spin. DFT starts from a learned potential's guess (PET-MAD or PET-OMat) where that lies near the starting structure, and from the starting structure too where the guess goes far. A few collinear magnetic orders are tried wherever a moment survives, and the relaxation keeps the starting symmetry unless such an order lowers it. All this is at 0 K, for perfectly ordered crystals, without zero-point energy, spin–orbit coupling, a Hubbard U or long-range dispersion forces. Here r²SCAN relaxes each crystal first and searches its magnetic orders. r²SCAN0 then relaxes it again on a coarser k-mesh, and its energy is corrected to the usual mesh by the change that r²SCAN shows between the two. In HSE06, where we tested it, that leaves an error of about 2 meV per atom in an insulator, and up to 20 in a metal. Where both functionals give a crystal no moments and a gap of over 0.15 eV, and r²SCAN shows that the coarser mesh displaces its structure, that is corrected in the same way."}, "values": {"volume_Å3_per_atom": 12.23, "density_g_per_cm3": 5.21, "formation_energy_eV_per_atom": -3.054, "band_gap_eV": 3.75, "least_direct_gap_eV": 3.75, "magnetic_order": "ferrimagnetic", "net_spin_moment_μB_per_formula_unit": 1.33, "largest_atomic_spin_moment_μB": 3.28}, "structure": {"cell": {"a": 6.104, "c": 11.37}, "sites": [["Y", "2a", 0, 0, 0], ["Y", "4b", "1/3", "2/3", 0.0432], ["Mn", "6c", 0.3339, 0, 0.2749], ["O", "2a", 0, 0, 0.2979], ["O", "4b", "1/3", "2/3", 0.2563], ["O", "6c", 0.3072, 0, 0.1123], ["O", "6c", 0.3591, 0, 0.4374]], "relaxed_in": "r²SCAN0", "starting_structure": "a measured one from the Crystallography Open Database", "before_relaxation": {"space_group": "P6_3cm", "cell": {"a": 6.139, "c": 11.407}, "sites": [["Y", "2a", 0, 0, 0], ["Y", "4b", "1/3", "2/3", 0.0408], ["Mn", "6c", 0.3352, 0, 0.2743], ["O", "2a", 0, 0, 0.2961], ["O", "4b", "1/3", "2/3", 0.2557], ["O", "6c", 0.3083, 0, 0.1116], ["O", "6c", 0.3587, 0, 0.4371]]}}, "measured": ["Measured at 293 K: a = 6.139 Å and c = 11.407 Å (Acta Crystallographica C, 2001; COD 2011820). The relaxed volume is 1.5% smaller. In the measured cell, the relaxed fractional coordinates put every atom within 0.02 Å of its measured place."], "notes_on_the_results": {"notes": ["Relaxed YMnO₃: space group P6_3cm, 30 atoms in the primitive cell, 12.23 Å³ per atom, 5.21 g/cm³", "Neighbours: Y1 and Y2 have 7 O at 2.26 to 2.42 Å [more O from 3.26 Å]. Mn has 5 O at 1.85 to 2.05 Å [MnO₅ trigonal bipyramid]. O1 and O2 have 3 Mn at 2.04 to 2.05 Å and 1 Y at 2.30 to 2.42 Å. O3 and O4 have 1 Mn at 1.85 to 1.86 Å and 3 Y at 2.26 to 2.30 Å. The shortest Y–Mn distance is 3.27 Å, Mn–Mn 3.52 Å and Y–Y 3.52 Å.", "Formation energy: −3.054 eV per atom, from hcp Y (space group P6_3/mmc, antiferromagnetic in the lowest state that our search found in r²SCAN0, unlike the real metal), antiferromagnetic δ-Mn (space group Im-3m, not its usual form) and O₂ molecules.", "Magnetism: undecided, since the lowest states are too close to rank with confidence. One has opposed spins and no net moment, and the results here are for another, which is ferrimagnetic, with a net moment of 1.33 μB per formula unit (μ₀M = 0.254 T). That doubt is from r²SCAN's search. Spins are opposed in 2/3 of the Mn–Mn pairs at 3.52 Å. The moments within atomic spheres, whose radii are about 0.4 of each atom's shortest bond and so grow with it, are Mn 3.28 and −3.25 μB. r²SCAN searched the magnetic orders from 13 collinear starts, and its best with opposed spins was then relaxed in r²SCAN0, as were parallel spins. In r²SCAN0 it lies 36 meV per Mn below them. In r²SCAN itself, the best order with opposed spins lies 39 meV per Mn below parallel spins. The parallel state has little or no gap there.", "r²SCAN had relaxed the crystal to 12.35 Å³ per atom.", "Band gap (r²SCAN0): 3.75 eV, direct, at Γ. Both edges belong to the majority spin. On this structure r²SCAN's gap is 1.02 eV, and direct."], "on_the_method": {"caveats": ["Its ground state is ferrimagnetic by opposed spins, unequal in size or number, on sites that are all alike in the starting structure."]}}, "run_times": {"this_calculation": ["r²SCAN single point, 10 runs (spin-polarised): from 24 s (30 atoms, 32 k-points) to 9.3 min (60 atoms, 72 k-points) on 4 vCPUs, summing to 27 min.", "r²SCAN single point, 16 runs (spin-polarised): from 12 s (30 atoms, 100 k-points, light settings) to 68 s (30 atoms, 144 k-points) on 16 vCPUs, summing to 9.5 min.", "r²SCAN relaxation, 3 runs (30 atoms, spin-polarised, 5 steps): from 70 s (32 k-points) to 4.5 min (75 k-points) on 4 vCPUs, summing to 6.9 min.", "r²SCAN relaxation (60 atoms, 24 k-points, spin-polarised, 6 steps): 89 s on 16 vCPUs (AMD EPYC).", "r²SCAN0 single point, 2 runs (30 atoms, 32 k-points, spin-polarised): 95 s to 2.9 min each on 32 vCPUs (AMD EPYC).", "r²SCAN0 single point (30 atoms, 24 k-points, spin-polarised): 7.5 min on 16 vCPUs (Intel Xeon).", "PBEsol+U single point, 4 runs (30 atoms, spin-polarised): from 13 s (12 k-points) to 15 s (18 k-points) on 4 vCPUs (AMD EPYC), summing to 57 s.", "PBEsol+U search for the lowest filling of the orbitals, 2 runs (30 atoms, spin-polarised, light settings): 15 s (12 k-points) and 34 s (18 k-points) on 4 vCPUs (AMD EPYC).", "r²SCAN0 single point, 2 runs (30 atoms, 32 k-points, spin-polarised): 3.1 to 4.5 min each on 32 vCPUs.", "r²SCAN0 relaxation, 2 runs (30 atoms, 32 k-points, spin-polarised): 2.9 min (6 steps) and 3.2 min (5 steps) on 32 vCPUs (AMD EPYC).", "r²SCAN single point with band energies, 2 runs (30 atoms, 108 k-points, spin-polarised): 39 s (bands at 4 k-points) and 65 s (bands at 55 k-points) on 16 vCPUs (Intel Xeon).", "Together these used 17 vCPU-hours."]}}